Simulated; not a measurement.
{"formula": "Mg2Te2O7", "space_group": "Cm", "property": "point defect", "of": {"defect": "Cl on O's site", "site": ["O", "4b", 0.386, 0.1922, 0.6793]}, "method": {"name": "r²SCAN supercell at one k-point, searched from several starting structures in PBEsol, corrected for its size, and set against HSE06's band edges", "program": "VASP 6.6.1, with our DFT code for the band edges and the permittivity, and pydefect 0.10.1 for the correction"}, "notes": ["The remaining notes are on the crystal's structure and ground state.", "The gap in r²SCAN is typically 20 to 30% too narrow, by our tests."], "caution": "Some of these results are doubtful; see the notes after them.", "values": {"host_band_gap_eV": 4.49, "stable_charges": [1, -1], "transition_levels": [{"charges": "+1/-1", "above_valence_band_eV": 2.38, "below_conduction_band_eV": 2.11}], "formation_energy_with_fermi_level_at_valence_band_top_eV": {"+1": -0.11, "0": 2.45, "-1": 4.65}, "formation_energy_with_fermi_level_in_mid_gap_eV": 2.14, "growth_for_these_energies": {"chemical_potentials_from_elements_at_0_K_eV": {"Cl": -1.2, "O": -0.98}, "in_equilibrium_with": ["the phases into which the crystal would decompose, in its place", "Cl₂ gas at 1000 K and 1 bar", "solid MgTeO₄ from the Materials Project", "solid Mg₃TeO₆ from the Materials Project", "solid Mg₂Te₃O₈ from the Materials Project"]}, "capture_of_a_carrier": {"charge_before": 0, "captures": "electron", "zero_phonon_line_eV": 2.29, "relaxation_energy_eV": 1.45, "mean_phonon_energy_meV": 51, "huang_rhys_factor": null, "classical_barrier_to_nonradiative_capture_eV": 0.12, "emission_peak_if_radiative_eV": 0.84, "emission_width_at_300_K_eV": 0.74}}, "structure": {"cell": {"a": 6.773, "b": 8.132, "c": 5.298, "beta": 96.07}, "sites": [["Mg", "4b", 0, 0.1984, 0], ["Te", "2a", 0.2654, 0, 0.567], ["Te", "2a", 0.7218, 0, 0.371], ["O", "2a", 0.0524, 0, 0.3054], ["O", "2a", 0.0801, 0, 0.8094], ["O", "2a", 0.4293, 0, 0.2801], ["O", "4b", 0.2349, 0.3285, 0.1356], ["O", "4b", 0.386, 0.1922, 0.6793]], "relaxed_in": "r²SCAN", "starting_structure": "a calculated one from the Alexandria database"}, "ground_state": {"method": "r²SCAN", "program": "our DFT code", "energy_above_hull_meV_per_atom": 59, "magnetic_order": "none"}, "notes_on_the_results": {"notes": ["Charges from +1 to −1 were calculated, in a supercell of 66 atoms whose images lie 9.7 Å apart. There, at one mean-value k-point, away from Γ, VASP relaxed 14 defect structures with PBEsol, and then, with r²SCAN, the best at each charge that the defect held. A relaxation stops, often at its first step in the second functional, once it is predicted to gain under 4 meV more in the first or 8 meV in the second, and that gain is counted. One that runs out of steps may have up to 50 meV left. The size correction (after Kumagai and Oba) uses a static permittivity of 6.9 to 15.8 by axis. Of three sites it is on the one that is lowest at a charge of +1, by 0.27 and 1.16 eV in PBEsol. Its other charges were started only there, and on another site its levels may differ. Of the five sites that O has, only three were calculated.", "Aligned by the mean electrostatic potential, HSE06's valence-band top lies 0.63 eV below r²SCAN's, and its conduction-band bottom 0.38 eV above r²SCAN's, whose gap is 3.48 eV with the supercell's settings. These values leave out spin–orbit coupling, which hardly changes the ground state's gap. Unless it is said below, a deep level stays put while those edges move, so its depth changes by that edge's shift.", "The level (+1/−1) takes more than one electron at once (negative U), and there the charge 0 lies 0.18 eV higher.", "At a charge of +1, it has 1 Te at 2.36 Å, 1 Mg at 2.44 Å and 2 O at 2.83 Å, where O had 1 Te at 1.83 Å, 1 Mg at 2.00 Å and 2 O at 2.67 to 2.88 Å, and lies 0.3 Å off the site. At a charge of −1, it has 1 Mg at 2.46 Å, 3 Te at 2.65 to 2.97 Å and 4 O at 2.72 to 2.99 Å, where O had 1 Te at 1.83 Å, 1 Mg at 2.00 Å and 1 O at 2.88 Å, and lies 1.4 Å off the site, and one O atom has moved 0.9 Å away from the defect's site.", "By these energies the crystal can't form from O₂ at 1000 K and 1 bar (−1.10 eV for O), so, of the growths that its competing phases allow, the one that needs the least of that gas is taken, whether or not it is the best. These energies put the crystal 59 meV per atom above its competing phases of other formulas, so it is taken as level with them, which narrows the chemical potentials' range or fixes them.", "At a charge of 0 the defect can capture an electron from the conduction-band bottom, which frees 2.29 eV. The atoms then move, by 6.8 amu^½ Å in mass-weighted distance, and give 1.45 eV to phonons, so the emission peaks at 0.84 eV. Of that relaxation, 0.38 eV is the correction for the cell's size, mostly for the ions' polarisation beyond it. The motion and its forces are only those within the cell. By the forces that set off that motion, the phonons' mean energy is 51 meV, and so the Huang–Rhys factor is 28. That makes the band 0.64 eV wide at half its height in the cold, and 0.74 eV at 300 K. The two states' parabolas cross 0.12 eV up, which is the classical barrier to capture without light. Any error in HSE06's gap passes into these energies. This capture is at the level (0/−1), 2.20 eV above the valence-band top and 2.29 eV below the conduction-band bottom. That isn't among the levels above, since the state at a charge of 0 misses being stable by 0.18 eV where it comes nearest. In that state, with one unpaired electron and 73% of the atoms' spin on one Te, one Cl and two O, it has 1 Mg at 2.35 Å, 1 Te at 2.63 Å and 1 O at 2.78 Å, where O had 1 Te at 1.83 Å, 1 Mg at 2.00 Å and 1 O at 2.88 Å, and lies 0.7 Å off the site. Stiff modes rule the phonons' mean energy, and far softer ones the atoms' motion, so that Huang–Rhys factor can't be trusted. The electron is taken from its band's edge, though by this method it first traps itself in this crystal, by 1.12 eV, which would lower the zero-phonon line by as much. In our tests in GaN, this method's emission peaks were 0.15 to 0.9 eV too low.", "With the Fermi level less than 0.11 eV above the valence-band top its energy is below zero, so it would form until it had pushed the Fermi level back. No growth is in equilibrium with so unstable a crystal. Its own atoms' chemical potentials are on average 0.06 eV higher than those that are used, and one element's may be many times that, which would shift the formation energies, but not the levels. The supercell's shape and volume were held, and the strain around this Cl reaches its images, so the formation energies may be too high or too low.", "Only the nearest neighbours are listed, so longer bonds may be left out. HSE06 often makes so wide a gap too narrow, by a few tenths of an eV or, in the widest, by over 2 eV, so levels may lie further from one edge or both than is given, and one just inside the true gap may be missed. The edges' error also passes into the formation energies of charged states, and of those with a shallow or localised carrier."], "on_the_method": {"known_error": "Twenty donors' levels were 0.15 eV from measured ones on average, but the seven deeper than 0.1 eV were 0.4 off and the worst 1.4; formation energies were 0.5 eV off for Schottky and Frenkel pairs, nearly all in halides, and a like calculation of neutral oxygen vacancies was 0.8 eV off."}}, "run_times": {"this_property": ["Our DFT code, r²SCAN single point (11 atoms, 75 k-points): 12 s on 4 vCPUs (Intel Xeon).", "Our DFT code, HSE06 single point with band energies (11 atoms, 42 k-points, bands at 1 k-point): 25 s on 16 vCPUs (AMD EPYC).", "Our DFT code, r²SCAN single point with band energies (11 atoms, 144 k-points, bands at 4 k-points): 15 s on 4 vCPUs (Intel Xeon).", "Our DFT code, r²SCAN DFPT Γ-point phonons, permittivity and Born charges with their ground state (11 atoms, 75 k-points, further k-points of its own for the field's response): 18 s on 16 vCPUs (AMD EPYC).", "pydefect, finite-size charge corrections, 15 runs: 2 to 3 s each on 4 vCPUs (Intel Xeon), summing to 32 s.", "Its runs, timed or not, include those on the perfect crystal, and any on an element, but not those behind its hull of competing phases."]}}